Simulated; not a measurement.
{"material": "amorphous Ta₂O₅", "defect": "interstitial Cl", "method": "These results are calculated by density functional theory, in the hybrid HSE06 unless a key names another functional. The film is modelled by 6 periodic cells, with no surface, which were chosen from 8 for a low energy and a wide gap. First the learned potential PET-MAD-S 1.6 quenched them from the melt at about 70 K/ps, with springs to keep hot anions from pairing. r²SCAN then aged each by keeping whichever of over 100 local disturbances lowered it, and r²SCAN+rVV10 relaxed it to zero stress. Plain r²SCAN then relaxed its atoms once more. Each site is a random hollow of a cell. The film only relaxes about the defect, and isn't melted or annealed with it, so an impurity that was there during growth may be bonded otherwise. The search can move the defect by a bond or more, and to another place at each charge. Our plane-wave PAW DFT code relaxed each charge at fixed volume and spin, first in r²SCAN (500 eV) from distorted starts and from the neighbouring charges' structures, and then in HSE06 (450 eV) from the best of those, at Γ. Spin–orbit coupling and zero-point motion are left out. Charged cells have Kumagai and Oba's correction, and vertical levels that of Gake et al., both in our own code, with the film's dielectric constants from perturbation theory in r²SCAN, at Γ in one to three of its cells.", "known_error": "In our tests, mostly on vacancies, H and main-group guests in oxides and nitrides, a site's thermodynamic level in HSE06 moved by 0.05 eV in VASP at the same structures (root mean square), by 0.2 in a cell four times as large, and by 0.2 with 60% more starts, which moved a mean of six sites by 0.1. Most hardly moved, and a few by 1 eV or more. Those starts moved HSE06's vertical levels by 0.4 eV, and formation energies in both HSE06 and r²SCAN by 0.2, apart from two sites in Si₃N₄. Where we compared them, HSE06's gaps of such cells lay from about 1.5 eV under measured ones (SiO₂ and AlN) to about 1 over (Nb₂O₅), so whether a level near an edge is in a real film's gap isn't settled.", "check_against_measurements": "In HSE06, eleven vertical levels in amorphous oxides were 0.9 eV from measured absorption, photoemission and detrapping energies (root mean square), which misses our bar of 0.6, though an absorption also has the attraction that these leave out. The error in a change was 1.2 eV, against 2.1 for predicting none. HSE06's thermodynamic levels in two silicate glasses failed against redox potentials in melts: under 80% of pairs were in order, and changes were worse than predicting none. A melt compensates each charge and these cells don't, and the errors follow the defect's charge, by about 1 eV for each unit.", "definitions": "A level is the Fermi level at which two relaxed charges are equal in energy, whatever barrier lies between them. A vertical level keeps the atoms of its first charge, and has no attraction between electron and hole. Each method's edges are its own highest filled and lowest empty levels of the same cell with nothing added. They can be tail states, and they and the film's own traps can lie on the miscoordinated atoms that a fast quench leaves. U is the level at which a charge gains an electron less that at which it loses one. It is given only at sites where every carrier is on or beside the defect, so its mean needn't be the difference of the mean levels. A carrier counts as spread if under about half of it lies in a sphere of 15 atoms' volume. So small a cell can't hold a shallow, hydrogen-like state. A state with no unpaired electron is spin-restricted. Each method has its own state of each charge, which is the lowest that it found, except that one with a spread carrier has to be 0.7 eV lower to count, and one with a carrier trapped elsewhere 0.5 eV. Charges that weren't tried can be lower, as the film itself can trap further carriers. A bond is any contact within 0.45 Å of the covalent radii's sum that no third atom bridges at over 80°. Formation energies have the Fermi level at the method's own valence edge, and exchange atoms with Cl₂ molecules. They leave out what the glass itself gained, where undoing the defect shows a gain. An atom's spin or share is that in its Voronoi cell.", "charges_tried": ["+1", "0", "−1"], "site": "6 of 6", "place_angstrom": [7.78, 11.58, 10.24], "the_host_cells_atoms_by_number_of_bonds_in_r2scan": {"O": {"2": 54, "3": 21}, "Ta": {"4": 1, "5": 9, "6": 18, "7": 2}}, "structure_before_relaxing_made_from_the_r2scan_host": {"lattice_angstrom": [[11.771, -0.259, -0.158], [-0.258, 11.714, 0.072], [-0.147, 0.063, 10.835]], "positions_angstrom": {"O1": [6.88, 5.65, 2.78], "O2": [3.8, 0.93, 8.19], "O3": [10.75, 1.14, 3.87], "O4": [6.19, 8.53, 7.12], "O5": [8.62, 11.17, 3.33], "O6": [0.07, 5.25, 7.31], "O7": [11.25, 5.93, 4.68], "O8": [5.7, 2.17, 9.89], "O9": [7.59, 6.25, 7.73], "O10": [4.79, 5.9, 7.98], "O11": [0.36, 3.97, 9.86], "O12": [8.88, 4.71, 0.42], "O13": [8.34, 9.63, 6.53], "O14": [4.68, 4.22, 3.54], "O15": [10.03, 8.7, 3.91], "O16": [6.92, 3.32, 1.42], "O17": [3.72, 3.0, 0.75], "O18": [0.02, 7.33, 10.18], "O19": [7.99, 8.76, 2.0], "O20": [2.47, 4.02, 6.28], "O21": [2.38, 10.32, 9.46], "O22": [5.54, 10.63, 3.24], "O23": [1.29, 1.76, 7.26], "O24": [2.24, 11.01, 6.67], "O25": [1.93, 5.25, 3.95], "O26": [4.18, 1.75, 5.39], "O27": [5.2, 10.63, 8.81], "O28": [0.22, 9.36, 5.98], "O29": [8.71, 3.28, 3.51], "O30": [5.91, 9.42, 0.52], "O31": [2.63, 3.12, 8.89], "O32": [11.24, 0.87, 9.79], "O33": [4.19, 6.58, 5.5], "O34": [7.0, 7.18, 4.82], "O35": [10.67, 11.43, 1.7], "O36": [6.95, 1.12, 4.34], "O37": [3.32, 9.97, 1.47], "O38": [2.08, 2.46, 3.25], "O39": [4.24, 0.28, 0.14], "O40": [1.94, 1.11, 10.06], "O41": [7.75, 3.27, 7.35], "O42": [1.88, 0.48, 1.67], "O43": [-0.07, 3.37, 5.35], "O44": [5.27, 11.01, 6.23], "O45": [9.28, 1.61, 5.73], "O46": [8.77, 1.92, 9.84], "O47": [9.37, 9.86, 0.3], "O48": [9.12, 7.62, 10.1], "O49": [10.74, 8.2, 1.55], "O50": [4.25, 6.86, 3.08], "O51": [7.81, 0.35, 7.66], "O52": [9.7, 5.87, 2.59], "O53": [6.9, 6.97, 10.6], "O54": [10.74, 9.3, 8.57], "O55": [1.86, 6.74, 6.01], "O56": [1.03, 7.52, 3.08], "O57": [8.87, 1.57, 1.63], "O58": [0.51, 10.06, 0.28], "O59": [6.21, 4.84, 5.71], "O60": [0.43, 10.75, 3.52], "O61": [9.99, 5.4, 8.98], "O62": [2.64, 8.86, 4.65], "O63": [4.86, 3.24, 7.58], "O64": [4.79, 1.31, 2.74], "O65": [1.16, 0.84, 4.98], "O66": [9.68, 7.58, 6.49], "O67": [11.65, 2.16, 1.5], "O68": [6.76, 0.35, 0.83], "O69": [10.55, 11.29, 6.5], "O70": [6.91, 4.48, 9.39], "O71": [3.49, 8.67, 7.61], "O72": [2.02, 6.32, 8.67], "O73": [3.15, 11.3, 4.21], "O74": [10.78, 2.15, 7.67], "O75": [7.52, 9.66, 9.23], "Ta76": [7.51, 8.73, 10.9], "Ta77": [8.28, 4.61, 2.24], "Ta78": [7.33, 2.0, 0.21], "Ta79": [5.55, 5.86, 4.2], "Ta80": [9.51, 9.79, 2.37], "Ta81": [8.82, 1.89, 7.7], "Ta82": [6.67, 10.31, 7.66], "Ta83": [0.74, 2.27, 9.05], "Ta84": [7.74, 7.66, 6.42], "Ta85": [3.79, 2.84, 2.63], "Ta86": [1.61, 10.39, 4.97], "Ta87": [8.26, 5.8, 9.72], "Ta88": [5.14, 0.19, 4.53], "Ta89": [2.67, 7.04, 4.08], "Ta90": [10.46, 1.18, 0.57], "Ta91": [0.7, 1.01, 3.05], "Ta92": [11.39, 1.3, 5.82], "Ta93": [3.27, 2.45, 6.86], "Ta94": [0.82, 4.99, 5.5], "Ta95": [3.26, 6.86, 7.36], "Ta96": [0.15, 5.69, 9.08], "Ta97": [8.71, 1.35, 3.82], "Ta98": [3.45, 10.6, 8.03], "Ta99": [10.39, 9.36, 6.75], "Ta100": [3.81, 2.0, 9.96], "Ta101": [5.1, 10.8, 1.44], "Ta102": [10.8, 8.6, 10.43], "Ta103": [10.94, 7.14, 3.25], "Ta104": [6.14, 4.61, 7.6], "Ta105": [2.13, 10.98, 0.42], "Cl106": [7.78, 11.58, 10.24]}}, "gap_in_hse06_ev": 4.88, "gap_in_r2scan_ev": 3.79, "levels": [{"charges": "+1/0", "above_valence_edge_in_hse06_ev": 2.84, "below_conduction_edge_in_hse06_ev": 2.04, "above_valence_edge_in_r2scan_ev": 1.82}, {"charges": "0/−1", "above_valence_edge_in_hse06_ev": 1.82, "below_conduction_edge_in_hse06_ev": 3.06, "above_valence_edge_in_r2scan_ev": 1.1}, {"charges": "+1/−1", "above_valence_edge_in_hse06_ev": 2.33, "below_conduction_edge_in_hse06_ev": 2.55, "above_valence_edge_in_r2scan_ev": 1.46}], "vertical_levels": [{"from_charge": "0", "to_charge": "+1", "above_valence_edge_in_hse06_ev": 0.35, "below_conduction_edge_in_hse06_ev": 4.53}, {"from_charge": "0", "to_charge": "−1", "above_valence_edge_in_hse06_ev": 3.63, "below_conduction_edge_in_hse06_ev": 1.25}, {"from_charge": "−1", "to_charge": "0", "above_valence_edge_in_hse06_ev": 0.47, "below_conduction_edge_in_hse06_ev": 4.4}], "u_by_charge_in_hse06_ev": {"0": -1.02}, "states_in_hse06": [{"charge": "+1", "unpaired_electrons": 0, "carriers": "on or beside the defect", "lowest_of_the_charges_tried_at_fermi_levels": "below 2.33 eV", "formation_energy_in_hse06_ev": -1.16, "formation_energy_in_r2scan_ev": -0.71, "correction_included_in_hse06_ev": 0.08, "bonds_of_the_added_Cl": "O at 1.64, Ta at 2.65 Å", "new_bonds_between_anions": ["O47–Cl106 at 1.64 Å"], "unpaired_electrons_tried_in_either_method": [0, 2], "starts": {"HSE06": 1, "r²SCAN": 33}, "largest_force_ev_per_angstrom": 0.02, "relaxed_positions_of_atoms_that_moved_over_0.15_angstrom": {"O1": [6.98, 5.58, 2.98], "O2": [3.79, 0.8, 7.71], "O3": [10.74, 1.0, 3.99], "O5": [8.58, 11.37, 2.99], "O6": [0.47, 4.46, 7.85], "O7": [11.2, 5.65, 5.46], "O8": [5.33, 2.78, 9.93], "O9": [7.78, 6.34, 7.91], "O10": [4.91, 5.82, 8.06], "O11": [0.99, 4.35, 10.34], "O12": [8.98, 5.16, 0.66], "O13": [8.28, 9.44, 6.48], "O14": [4.8, 4.24, 3.91], "O15": [9.85, 8.8, 3.9], "O16": [6.82, 3.69, 1.38], "O17": [3.63, 3.26, 1.29], "O18": [0.35, 7.46, 10.4], "O19": [8.36, 8.87, 1.8], "O20": [2.62, 3.92, 6.24], "O21": [2.58, 10.46, 9.43], "O24": [1.89, 10.52, 6.74], "O25": [1.74, 5.09, 4.06], "O26": [4.24, 1.81, 5.12], "O28": [-0.02, 8.89, 5.71], "O29": [8.56, 3.03, 3.55], "O30": [6.14, 9.86, 0.54], "O31": [2.85, 3.23, 8.76], "O32": [11.2, 2.13, 9.99], "O34": [6.64, 7.63, 4.53], "O35": [10.74, 11.71, 1.65], "O36": [6.9, 0.88, 4.55], "O37": [3.44, 10.3, 1.22], "O38": [2.14, 2.37, 3.48], "O39": [4.18, 0.68, 0.08], "O40": [1.84, 1.47, 10.1], "O41": [7.86, 3.39, 7.08], "O43": [-0.08, 3.19, 5.43], "O44": [5.11, 10.8, 6.19], "O45": [9.3, 1.31, 5.78], "O46": [8.38, 2.09, 9.47], "O47": [9.45, 10.14, 0.04], "O48": [9.28, 7.78, 10.27], "O49": [10.99, 8.74, 1.39], "O50": [4.04, 6.74, 3.07], "O51": [7.64, 0.32, 7.5], "O52": [9.64, 5.79, 3.2], "O53": [6.96, 7.1, 10.55], "O54": [10.68, 8.93, 8.36], "O55": [1.88, 6.56, 6.13], "O56": [0.57, 7.27, 3.56], "O57": [9.01, 2.57, 1.11], "O58": [0.51, 10.45, -0.23], "O59": [6.6, 5.6, 5.88], "O60": [0.09, 10.7, 3.57], "O61": [10.27, 5.55, 9.14], "O62": [2.43, 8.74, 4.47], "O63": [5.24, 3.32, 7.25], "O65": [1.17, 0.65, 5.05], "O66": [9.45, 7.39, 5.92], "O67": [11.77, 2.38, 1.97], "O68": [6.69, 0.9, 0.71], "O69": [10.65, 11.0, 6.42], "O70": [7.24, 4.48, 9.46], "O73": [3.03, 11.13, 4.32], "O74": [10.68, 1.91, 7.66], "Ta77": [8.36, 4.53, 2.35], "Ta78": [7.18, 2.54, -0.01], "Ta79": [5.51, 6.07, 4.11], "Ta80": [9.85, 9.91, 2.42], "Ta81": [8.69, 1.87, 7.62], "Ta83": [0.78, 2.75, 8.84], "Ta84": [7.49, 7.49, 6.19], "Ta85": [3.88, 2.76, 3.17], "Ta86": [1.39, 10.24, 4.96], "Ta87": [8.52, 6.01, 9.8], "Ta88": [5.05, 0.01, 4.49], "Ta89": [2.48, 6.89, 4.22], "Ta90": [10.6, 1.67, 0.77], "Ta92": [11.4, 1.13, 5.9], "Ta93": [3.64, 2.49, 6.87], "Ta94": [0.9, 4.72, 5.72], "Ta95": [3.43, 6.82, 7.37], "Ta96": [0.47, 5.78, 9.38], "Ta97": [8.62, 1.19, 4.01], "Ta98": [3.45, 10.59, 7.87], "Ta99": [10.25, 9.18, 6.6], "Ta100": [3.56, 2.52, 10.44], "Ta101": [5.14, 11.18, 1.38], "Ta102": [11.05, 8.7, 10.36], "Ta103": [10.69, 6.98, 4.22], "Ta104": [6.47, 4.76, 7.66], "Ta105": [2.14, 11.3, 0.24], "Cl106": [8.94, 11.65, 10.19]}}, {"charge": "0", "unpaired_electrons": 1, "carriers": "on or beside the defect", "formation_energy_in_hse06_ev": 1.68, "formation_energy_in_r2scan_ev": 1.11, "bonds_of_the_added_Cl": "Ta at 2.53, Ta at 3.04 Å", "atoms_with_most_spin": [{"atom": "O47", "spin": 0.5, "from_the_added_atom_angstrom": 2.2, "bonds": "Ta at 2.13, Ta at 2.19, Ta at 2.23 Å"}, {"atom": "Cl106", "spin": 0.35}, {"atom": "O19", "spin": 0.1, "from_the_added_atom_angstrom": 4.5, "bonds": "Ta at 1.90, Ta at 1.95 Å"}], "other_minima": [{"uncorrected_energy_over_this_in_hse06_ev": 1.63, "unpaired_electrons": 1, "carriers": "some trapped elsewhere in the film"}], "unpaired_electrons_tried_in_either_method": [1], "starts": {"HSE06": 2, "r²SCAN": 34}, "largest_force_ev_per_angstrom": 0.037, "relaxed_positions_of_atoms_that_moved_over_0.15_angstrom": {"O2": [3.79, 0.77, 7.66], "O4": [6.18, 8.38, 7.13], "O5": [8.61, 11.3, 3.06], "O6": [0.49, 4.46, 7.83], "O7": [11.2, 5.65, 5.41], "O8": [5.3, 2.7, 10.02], "O9": [7.8, 6.28, 7.89], "O10": [4.9, 5.8, 8.03], "O11": [1.11, 4.35, 10.31], "O12": [9.03, 4.98, 0.63], "O13": [8.31, 9.41, 6.56], "O14": [4.8, 4.24, 3.88], "O15": [9.82, 8.8, 3.91], "O16": [6.96, 3.56, 1.41], "O17": [3.61, 3.24, 1.29], "O18": [0.29, 7.35, 10.49], "O19": [8.3, 8.77, 1.85], "O20": [2.62, 3.93, 6.23], "O21": [2.53, 10.48, 9.38], "O24": [1.86, 10.51, 6.73], "O25": [1.74, 5.09, 4.06], "O26": [4.22, 1.82, 5.11], "O28": [-0.01, 8.88, 5.7], "O30": [6.08, 9.7, 0.56], "O31": [2.86, 3.16, 8.76], "O32": [11.06, 2.47, 9.92], "O34": [6.66, 7.61, 4.56], "O35": [10.78, 11.56, 1.6], "O36": [6.92, 0.97, 4.39], "O37": [3.4, 10.18, 1.19], "O38": [2.09, 2.38, 3.44], "O39": [4.13, 0.61, 0.08], "O40": [1.72, 1.44, 10.13], "O41": [7.85, 3.34, 7.08], "O42": [1.89, 0.34, 1.79], "O43": [-0.08, 3.2, 5.4], "O44": [5.18, 10.82, 6.16], "O45": [9.28, 1.35, 5.71], "O46": [8.28, 2.12, 9.45], "O48": [9.26, 7.66, 10.23], "O49": [11.01, 8.52, 1.53], "O50": [4.03, 6.75, 3.07], "O51": [7.64, 0.29, 7.45], "O52": [9.61, 5.92, 3.18], "O54": [10.74, 8.84, 8.38], "O55": [1.87, 6.57, 6.13], "O56": [0.6, 7.28, 3.56], "O57": [8.93, 1.91, 1.17], "O58": [0.54, 10.27, -0.11], "O59": [6.6, 5.56, 5.86], "O60": [0.09, 10.66, 3.56], "O61": [10.27, 5.46, 9.12], "O62": [2.45, 8.75, 4.47], "O63": [5.21, 3.27, 7.27], "O65": [1.16, 0.65, 5.01], "O66": [9.47, 7.39, 5.94], "O67": [11.74, 2.21, 1.78], "O68": [6.63, 0.72, 0.66], "O69": [10.66, 11.0, 6.44], "O70": [7.16, 4.46, 9.44], "O72": [2.1, 6.45, 8.67], "O73": [3.06, 11.13, 4.36], "O74": [10.69, 1.92, 7.6], "Ta77": [8.36, 4.66, 2.37], "Ta78": [7.17, 2.37, 0.03], "Ta79": [5.49, 6.06, 4.11], "Ta80": [9.81, 9.89, 2.38], "Ta81": [8.71, 1.82, 7.63], "Ta83": [0.75, 2.76, 8.84], "Ta84": [7.51, 7.46, 6.21], "Ta85": [3.85, 2.74, 3.18], "Ta86": [1.4, 10.25, 4.94], "Ta87": [8.52, 5.91, 9.78], "Ta88": [5.08, 0.03, 4.48], "Ta89": [2.47, 6.89, 4.22], "Ta90": [10.58, 1.44, 0.55], "Ta92": [11.4, 1.12, 5.85], "Ta93": [3.59, 2.48, 6.87], "Ta94": [0.88, 4.73, 5.71], "Ta95": [3.42, 6.8, 7.37], "Ta96": [0.47, 5.77, 9.4], "Ta98": [3.44, 10.57, 7.84], "Ta99": [10.28, 9.17, 6.66], "Ta100": [3.51, 2.46, 10.46], "Ta101": [5.1, 11.06, 1.36], "Ta102": [10.97, 8.6, 10.52], "Ta103": [10.71, 7.06, 4.21], "Ta104": [6.46, 4.7, 7.64], "Ta105": [2.11, 11.22, 0.25], "Cl106": [9.83, 11.57, 9.58]}}, {"charge": "−1", "unpaired_electrons": 0, "lowest_of_the_charges_tried_at_fermi_levels": "above 2.33 eV", "formation_energy_in_hse06_ev": 3.5, "formation_energy_in_r2scan_ev": 2.21, "correction_included_in_hse06_ev": 0.03, "bonds_of_the_added_Cl": "Ta at 2.50, Ta at 2.90 Å", "unpaired_electrons_tried_in_either_method": [0], "starts": {"HSE06": 2, "r²SCAN": 20}, "largest_force_ev_per_angstrom": 0.017, "relaxed_positions_of_atoms_that_moved_over_0.15_angstrom": {"O2": [3.73, 0.69, 7.58], "O3": [10.74, 0.91, 3.96], "O4": [6.22, 8.34, 7.11], "O5": [8.41, 11.38, 3.13], "O6": [0.49, 4.53, 7.77], "O7": [11.27, 5.75, 5.09], "O8": [5.3, 2.64, 10.06], "O9": [7.82, 6.23, 7.85], "O10": [4.89, 5.79, 8.02], "O11": [1.1, 4.39, 10.24], "O12": [9.08, 4.95, 0.58], "O13": [8.36, 9.33, 6.63], "O14": [4.8, 4.22, 3.82], "O15": [9.82, 9.05, 3.96], "O16": [7.03, 3.55, 1.43], "O17": [3.55, 3.19, 1.25], "O18": [0.16, 7.27, 10.62], "O20": [2.59, 3.9, 6.17], "O22": [5.57, 10.69, 3.1], "O24": [1.76, 10.47, 6.8], "O25": [1.8, 5.08, 4.05], "O26": [4.23, 1.86, 5.09], "O27": [5.11, 10.51, 8.55], "O28": [0.03, 8.89, 5.54], "O29": [8.86, 3.28, 3.46], "O30": [5.95, 9.67, 0.47], "O31": [2.89, 3.17, 8.77], "O32": [11.08, 2.49, 9.98], "O34": [6.7, 7.56, 4.57], "O36": [6.94, 1.28, 4.32], "O37": [3.31, 10.2, 1.35], "O38": [2.04, 2.34, 3.47], "O39": [4.1, 0.51, 0.01], "O40": [1.72, 1.42, 10.02], "O41": [7.82, 3.24, 7.18], "O43": [-0.1, 3.2, 5.36], "O44": [5.66, 10.9, 5.97], "O45": [9.3, 1.44, 5.73], "O46": [8.36, 2.13, 9.55], "O47": [9.36, 9.71, 0.37], "O49": [10.77, 8.24, 1.83], "O50": [4.09, 6.74, 3.07], "O51": [7.78, 0.23, 7.55], "O52": [9.61, 6.07, 3.07], "O54": [10.83, 8.72, 8.26], "O55": [1.89, 6.54, 6.13], "O56": [0.79, 7.37, 3.44], "O57": [8.91, 1.79, 1.26], "O59": [6.63, 5.48, 5.85], "O60": [0.58, 10.66, 3.4], "O61": [10.26, 5.45, 9.06], "O62": [2.63, 8.7, 4.61], "O63": [5.15, 3.25, 7.28], "O64": [4.7, 1.19, 2.66], "O65": [1.17, 0.62, 5.04], "O66": [9.51, 7.39, 5.77], "O67": [11.65, 2.1, 1.78], "O68": [6.61, 0.68, 0.67], "O69": [10.65, 11.03, 6.47], "O70": [7.13, 4.44, 9.44], "O71": [3.59, 8.6, 7.51], "O72": [2.08, 6.55, 8.69], "O73": [3.25, 11.13, 4.57], "Ta77": [8.42, 4.75, 2.34], "Ta78": [7.18, 2.35, 0.07], "Ta79": [5.53, 6.02, 4.12], "Ta80": [9.36, 9.92, 2.38], "Ta82": [6.69, 10.17, 7.61], "Ta83": [0.72, 2.79, 8.87], "Ta84": [7.59, 7.42, 6.2], "Ta85": [3.8, 2.73, 3.17], "Ta86": [1.59, 10.22, 4.94], "Ta87": [8.51, 5.87, 9.72], "Ta89": [2.53, 6.85, 4.2], "Ta90": [10.53, 1.32, 0.54], "Ta92": [11.43, 1.11, 5.88], "Ta93": [3.5, 2.45, 6.85], "Ta94": [0.82, 4.76, 5.69], "Ta95": [3.43, 6.8, 7.36], "Ta96": [0.45, 5.83, 9.38], "Ta98": [3.28, 10.52, 7.93], "Ta99": [10.35, 9.15, 6.61], "Ta100": [3.5, 2.39, 10.44], "Ta101": [5.09, 11.04, 1.33], "Ta102": [10.84, 8.52, 10.85], "Ta103": [10.82, 7.28, 3.96], "Ta104": [6.42, 4.62, 7.62], "Ta105": [2.05, 11.16, 0.34], "Cl106": [10.02, 11.61, 9.44]}}]}